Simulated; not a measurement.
{"formula": "SrAs", "space_group": "P-62m", "property": "point defect", "of": {"defect": "N on As's site", "site": ["As", "2e", 0, 0, 0.298]}, "method": {"name": "r²SCAN+rVV10 supercell at one k-point, searched from several starting structures in PBEsol, corrected for its size, and set against HSE06's band edges", "program": "VASP 6.6.1, with our DFT code for the band edges and the permittivity, and pydefect 0.10.1 for the correction", "known_error": "This sort of defect wasn't checked systematically, but donors' levels deeper than 0.1 eV were 0.4 eV from measured ones on average, and anion vacancies' 0.6 eV; formation energies were 0.5 eV off for Schottky and Frenkel pairs, nearly all in halides, and a like calculation of neutral oxygen vacancies was 0.8 eV off."}, "notes": ["Charges from +2 to −2 were calculated, in a supercell of 48 atoms whose images lie 10.3 Å apart. There, at one mean-value k-point, away from Γ, VASP relaxed 24 defect structures with PBEsol, and then, with r²SCAN+rVV10, the best at each charge that the defect held. A relaxation stops, often at its first step in the second functional, once it is predicted to gain under 4 meV more in the first or 8 meV in the second, and that gain is counted. One that runs out of steps may have up to 50 meV left. The size correction (after Kumagai and Oba) uses a static permittivity of 9.4 to 15.6 by axis. Of two sites it is on the one that is lowest at a charge of 0, by 0.03 eV in PBEsol. Its other charges were started only there, and on another site its levels may differ.", "N₂ is taken as no richer than at 1000 K and 1 bar, and all else is at 0 K."], "caution": "Some of these results are doubtful; see the notes after them.", "values": {"host_band_gap_eV": 0.65, "stable_charges": [0], "further_charges_may_be_stable": true, "transition_levels": [], "formation_energy_with_fermi_level_at_valence_band_top_eV": {"0": 2.41, "-1": 3.62, "-2": 4.57}, "formation_energy_with_fermi_level_in_mid_gap_eV": 2.41, "growth_for_these_energies": {"favours_the_defect": "most", "chemical_potentials_from_elements_at_0_K_eV": {"N": -1.03, "As": -0.72}, "in_equilibrium_with": ["N₂ gas at 1000 K and 1 bar", "solid Sr₅As₄ (structure by analogy)"]}}, "structure": {"cell": {"a": 8.268, "c": 6.188}, "sites": [["Sr", "3f", 0.3116, 0, 0], ["Sr", "3g", 0.646, 0, 0.5], ["As", "2e", 0, 0, 0.298], ["As", "4h", "1/3", "2/3", 0.2076]], "relaxed_in": "r²SCAN+rVV10", "starting_structure": "a calculated one from the Materials Project"}, "ground_state": {"method": "r²SCAN+rVV10", "program": "our DFT code", "energy_above_hull_meV_per_atom": 0, "magnetic_order": "none"}, "notes_on_the_results": {"notes": ["Aligned by the mean electrostatic potential, HSE06's valence-band top lies 0.21 eV below r²SCAN+rVV10's, and its conduction-band bottom 0.15 eV above r²SCAN+rVV10's, whose gap is 0.30 eV with the supercell's settings. Unless it is said below, a deep level stays put while those edges move, so its depth changes by that edge's shift.", "At a charge of 0, it has 1 As at 1.83 Å, where As had 1 As at 2.50 Å (of which 1 As is now 4.97 Å away), and lies 3.2 Å off the site. At a charge of +1 the defect has the localised hole. 35% of its orbital is on one N, with 24% on one As nearby. The N's bond to As, of 1.83 Å, shortens by 0.05 Å, and its 3 bonds to Sr, of 2.41 Å, lengthen by 0.05 Å.", "The following capture's numbers are only for information, and aren't settled, since the energy of one of its two charges isn't. At a charge of +1 the defect can capture an electron from the conduction-band bottom, which frees 0.46 eV. The atoms then move, by 2.8 amu^½ Å in mass-weighted distance, and give 0.25 eV to phonons, so the emission peaks at 0.20 eV. Of that relaxation, 0.07 eV is the correction for the cell's size, mostly for the ions' polarisation beyond it. The motion and its forces are only those within the cell. By the forces that set off that motion, the phonons' mean energy is 41 meV, and so the Huang–Rhys factor is 6.1. That makes the band 0.24 eV wide at half its height in the cold, and 0.30 eV at 300 K. The two states' parabolas cross 0.04 eV up, which is the classical barrier to capture without light. Any error in HSE06's gap passes into these energies.", "At a charge of +1 no opposite charge draws the hole, and the perfect crystal may trap one about as deeply, as it did in about half of our other such cases. So that charge's energy and levels aren't settled. Whether a charge more positive than 0 is stable isn't known, since that turns on an energy that this method can't give.", "These numbers aren't settled, and are only for information. With the Fermi level at the valence-band top, the formation energy came out at 2.85 eV at a charge of +2 and 2.21 eV at +1. A localised carrier's energy is from an orbital of the distorted cell without it, and moves with its band edge from r²SCAN to HSE06. Counted from the valence-band top, the runs put the level (+1/0) at 0.20 eV.", "At a charge of −1, where it isn't stable, the last carriers may be the band's own, which only so small a cell holds near the defect. At a charge of 0 it has moved so far that it is really an interstitial beside a vacancy. An electron that might trap itself beside it wasn't sought. Only the nearest neighbours are listed, so longer bonds may be left out.", "The remaining notes are on the crystal's structure and ground state.", "In r²SCAN+rVV10, a gap as narrow as this crystal's is often half the real one, or less."]}, "run_times": {"this_property": ["Our DFT code, r²SCAN single point, 2 runs (12 atoms): 14 s (36 k-points) and 22 s (150 k-points) on 4 vCPUs (AMD EPYC).", "Our DFT code, r²SCAN single point with band energies (12 atoms, 80 k-points, bands at 64 k-points): 15 s on 16 vCPUs (AMD EPYC).", "Our DFT code, r²SCAN single point with band energies, 3 runs (12 atoms, 80 k-points): from 16 s (bands at 6 k-points) to 21 s (bands at 12 k-points) on 4 vCPUs (AMD EPYC), summing to 54 s.", "Our DFT code, HSE06 single point with band energies (12 atoms, 80 k-points, bands at 1 k-point): 72 s on 16 vCPUs (AMD EPYC).", "Our DFT code, r²SCAN DFPT Γ-point phonons, permittivity and Born charges with their ground state (12 atoms, 80 k-points, 252-point k-mesh for the density and further k-points of its own for the field's response): 2.8 min on 16 vCPUs (AMD EPYC).", "pydefect, finite-size charge corrections, 36 runs: 2 to 4 s each on 4 vCPUs, summing to 90 s.", "Its runs, timed or not, include those on the perfect crystal, and any on an element, but not those behind its hull of competing phases."]}}